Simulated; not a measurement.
{"formula": "Ga3AlP4", "space_group": "P-43m", "property": "point defect", "of": {"defect": "Ho on Ga's site"}, "method": {"name": "r²SCAN supercell at one k-point, searched from several starting structures in PBEsol, corrected for its size, and set against HSE06's band edges, with the energies of the states that are stable or nearly so from a larger supercell of 96 atoms, with the 4f electrons of Ho held in the core, as many as Ho³⁺ has", "program": "VASP 6.6.1, with our DFT code for the band edges and the permittivity, and pydefect 0.10.1 for the correction", "known_error": "This sort of defect wasn't checked systematically, but donors' levels deeper than 0.1 eV were 0.4 eV from measured ones on average, and anion vacancies' 0.6 eV; any level at which the 4f shell of Ho gains or loses an electron is missing, and so is any charge that needs one; formation energies were 0.5 eV off for Schottky and Frenkel pairs, nearly all in halides, and a like calculation of neutral oxygen vacancies was 0.8 eV off; those tests had no larger supercell."}, "notes": ["The 4f electrons of Ho are held in the core, so any band edge, level or trapping that they would bring is left out.", "The remaining notes are on the crystal's structure and ground state.", "The gap in r²SCAN is typically 20 to 30% too narrow, by our tests."], "caution": "Some of these results are doubtful; see the notes after them.", "values": {"host_band_gap_eV": 2.29, "stable_charges": [0], "transition_levels": [], "formation_energy_with_fermi_level_at_valence_band_top_eV": {"+1": 2.87, "0": 2.37, "-1": 4.94, "-2": 7.66}, "formation_energy_with_fermi_level_in_mid_gap_eV": 2.37, "growth_for_these_energies": {"favours_the_defect": "most", "chemical_potentials_from_elements_at_0_K_eV": {"Ho": -2.7, "Ga": 0.0}, "in_equilibrium_with": ["solid AlP from the Materials Project", "solid HoP from the Materials Project"]}}, "structure": {"cell": {"a": 5.46}, "sites": [["Ga", "3c", 0, 0.5, 0.5], ["Al", "1a", 0, 0, 0], ["P", "4e", 0.25, 0.25, 0.25]], "relaxed_in": "r²SCAN", "starting_structure": "an ordered model of a disordered alloy, made by putting other elements into a structure from the Materials Project or the Crystallography Open Database and relaxing it with the learned potential PET-OMat"}, "ground_state": {"method": "r²SCAN", "program": "our DFT code", "energy_above_hull_meV_per_atom": 3, "magnetic_order": "none"}, "notes_on_the_results": {"notes": ["Charges from +2 to −2 were calculated, in a supercell of 48 atoms whose images lie 9.5 Å apart. There, at one mean-value k-point, away from Γ, VASP relaxed 15 defect structures with PBEsol, and then, with r²SCAN, the best at each charge that the defect held. A relaxation stops, often at its first step in the second functional, once it is predicted to gain under 4 meV more in the first or 8 meV in the second, and that gain is counted. One that runs out of steps may have up to 50 meV left. The size correction (after Kumagai and Oba) uses a static permittivity of 10.9.", "Aligned by the mean electrostatic potential, HSE06's valence-band top lies 0.27 eV below r²SCAN's, and its conduction-band bottom 0.13 eV above r²SCAN's, whose gap is 1.89 eV with the supercell's settings. Unless it is said below, a deep level stays put while those edges move, so its depth changes by that edge's shift.", "With r²SCAN, VASP also relaxed the states that are stable or nearly so in a larger supercell, of 96 atoms whose images lie 13.4 Å apart, and corrected them likewise. That changed their energies by +0.05 eV at 0 and +0.07 eV at −1. The results include those changes, while the structures and any other state's energy are the first cell's. Counting from the valence-band top, the first cell alone gave no level in the gap.", "The defect is neutral at every Fermi level, with no level in the gap. No positive state was found to be stable in the gap (though the crossing (+1/0) lies only 0.50 eV inside the valence band). No negative state was found to be stable in the gap (though the crossing (0/−1) lies only 0.27 eV inside the conduction band).", "At a charge of 0, it has 4 P at 2.64 Å, where Ga had 4 P at 2.36 Å.", "These energies put the crystal 3 meV per atom above its competing phases of other formulas, which is within the functional's error, so it is taken as level with them, which narrows the chemical potentials' range or fixes them.", "With the Fermi level at the valence-band top, the formation energy is 3.72 eV at a charge of +2. By these runs that charge is never stable, and in a larger cell the defect may not keep it.", "At a charge of +1, −1 and −2, where it isn't stable, the last carriers may be the band's own, which only so small a cell holds near the defect. An electron that might trap itself beside it wasn't sought. Only the nearest neighbours are listed, so longer bonds may be left out."]}, "run_times": {"this_property": ["Our DFT code, r²SCAN single point (8 atoms, 54 k-points): 4 s on 4 vCPUs (AMD EPYC).", "Our DFT code, HSE06 single point with band energies (8 atoms, 54 k-points, bands at 2 k-points): 17 s on 16 vCPUs (AMD EPYC).", "Our DFT code, r²SCAN single point with band energies (8 atoms, 108 k-points, bands at 4 k-points): 5 s on 4 vCPUs (AMD EPYC).", "Our DFT code, r²SCAN DFPT Γ-point phonons, permittivity and Born charges with their ground state (8 atoms, 5×5×5 k-mesh, 5×5×5 k-mesh for the density and further k-points of its own for the field's response): 19 s on 16 vCPUs (AMD EPYC).", "pydefect, finite-size charge corrections, 20 runs: 2 to 4 s each on 4 vCPUs, summing to 46 s.", "Its runs, timed or not, include those on the perfect crystal, and any on an element, but not those behind its hull of competing phases."]}}